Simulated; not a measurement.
{"formula": "Sr3Cu2FeO9", "space_group": "P-3m1", "property": "electric field gradients and quadrupole couplings", "method": {"name": "r²SCAN", "program": "dft", "known_error": "In our tests on 74 crystals, none a known magnet or with a U, 83 quadrupole couplings lay typically 10% from the measured ones, but small ones can be far off, and in four salts with nearly degenerate d orbitals Fe's Mössbauer splittings were mostly 1.6 to 3 times too large."}, "notes": ["The gradients are for atoms at rest. Vzz is the tensor's principal value of largest size. A coupling is the size of eQVzz/h, for the isotope's tabulated quadrupole moment Q (Stone, IAEA, INDC(NDS)-0833, 2021). A site's number counts its element's sites in the structure's order.", "The gradients are those of the magnetic state, whose order, uneven filling of the orbitals or slight distortion can give a site a gradient or an asymmetry that the structure's symmetry forbids. Where it makes a site's atoms differ, the largest is given. An NQR line leaves out the hyperfine field of that order, which would split it.", "The remaining notes are on the crystal's structure and ground state.", "r²SCAN binds monovalent Cu in oxides too weakly against divalent Cu and the metal, by about 0.1 eV for each Cu atom in our test against measurement. So it makes Cu₂O unstable against CuO and Cu, though the real one is stable.", "Without a U, r²SCAN can turn an insulating oxide or halide with moments into a metal.", "r²SCAN can give a metal moments that are too large, or that the real one lacks, and can choose the wrong order."], "caution": "Some of these results are doubtful; see the notes after them.", "values": {"sites": {"Sr1": {"Vzz_1e21_V_per_m2": 1.81, "asymmetry": 0.0, "isotope": "87Sr", "quadrupole_coupling_size_MHz": 13.3, "highest_NQR_line_MHz": 2.22}, "Sr2": {"Vzz_1e21_V_per_m2": -0.49, "asymmetry": 0.0, "isotope": "87Sr", "quadrupole_coupling_size_MHz": 3.62, "highest_NQR_line_MHz": 0.603}, "Cu": {"Vzz_1e21_V_per_m2": -0.54, "asymmetry": 0.0, "Vzz_axis": "along c", "isotope": "63Cu", "quadrupole_coupling_size_MHz": 2.88, "highest_NQR_line_MHz": 1.44}, "Fe": {"Vzz_1e21_V_per_m2": -0.06, "asymmetry": 0.0}, "O1": {"Vzz_1e21_V_per_m2": 18.8, "asymmetry": 0.02, "isotope": "17O", "quadrupole_coupling_size_MHz": 11.6, "highest_NQR_line_MHz": 3.49}, "O2": {"Vzz_1e21_V_per_m2": 11.5, "asymmetry": 0.07, "isotope": "17O", "quadrupole_coupling_size_MHz": 7.09, "highest_NQR_line_MHz": 2.13}}}, "structure": {"cell": {"a": 5.409, "c": 6.664}, "sites": [["Sr", "1a", 0, 0, 0], ["Sr", "2d", "1/3", "2/3", 0.3285], ["Cu", "2d", "1/3", "2/3", 0.8369], ["Fe", "1b", 0, 0, 0.5], ["O", "3e", 0.5, 0, 0], ["O", "6i", 0.1617, 0.8383, 0.6592]], "relaxed_in": "r²SCAN", "starting_structure": "a calculated one from the Alexandria database"}, "ground_state": {"method": "r²SCAN", "program": "dft", "energy_above_hull_meV_per_atom": 73, "magnetic_order": "antiferromagnetic"}, "notes_on_the_results": {"notes": ["By Löwdin's projections, Cu's d orbitals hold 9.06 electrons, and dxy + dx²−y² − (dxz + dyz)/2 − dz² is −0.01, with z along the axis of Vzz. These counts move charge from anions to cations, so they compare only between sites with like neighbours, and to about 0.03 electron. A positive imbalance makes Vzz more positive, but uneven p orbitals, which aren't counted, often outweigh it.", "At Sr1, Sr2, Fe, O1 and O2, a coarser mesh of k-points may change the gradient by up to a quarter, or by 0.04 × 10²¹ V/m² where it is small."]}, "run_times": {"this_property": ["r²SCAN single point with electric field gradients, 2 runs (30 atoms, spin-polarised): 38 s (243 k-points) and 53 s (400 k-points) on 16 vCPUs (Intel Xeon).", "r²SCAN single point (30 atoms, 243 k-points, spin-polarised): 72 s on 16 vCPUs (Intel Xeon).", "Together these used 43 vCPU-minutes."]}}